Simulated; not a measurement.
{"formula": "BaMnP2S8", "space_group": "P-3", "property": "magnetic ground state among collinear orders", "method": {"name": "r²SCAN", "program": "dft", "known_error": "On insulators without a U in our tests, it told rightly whether a magnet has a net moment or is an antiferromagnet in 124 of 135, missed measured ordered moments by 0.4 μB on average, and gave an order to 9 of 22 that really have none. Its competing phases and elements may have used any of our builds. Put on one zero, their energies agreed within 0.13 meV per atom in nine of ten, but about one magnetic run in fifty ended in another state."}, "notes": ["The moments are spins alone, and a site's is that within a sphere whose radius is about 0.4 of its atom's shortest bond."], "caution": "Some of these results are doubtful; see the notes after them.", "structure": {"cell": {"a": 5.882, "c": 8.662}, "sites": [["Ba", "1a", 0, 0, 0], ["Mn", "1b", 0, 0, 0.5], ["P", "2d", "1/3", "2/3", 0.2726], ["S", "2d", "1/3", "2/3", 0.0418], ["S", "6g", 0.0026, 0.3217, 0.6657]], "relaxed_in": "r²SCAN", "starting_structure": "a calculated one from the Alexandria database"}, "values": {"magnetic_order": "ferromagnetic", "kind_of_order_is_decided_in_this_method": false, "net_moment_μB_per_formula_unit": 3.0, "magnetisation_T": 0.13, "site_moments_μB": {"Mn": 3.07}, "list_of_orders": [{"order": "parallel spins", "energy_meV_per_magnetic_atom": 0}, {"order": "spins opposed in none of the Mn–Mn pairs at 5.88 Å and all at 8.66 Å", "energy_meV_per_magnetic_atom": 0.8}, {"order": "spins opposed in 2/3 of the Mn–Mn pairs at 5.88 Å and all at 8.66 Å", "energy_meV_per_magnetic_atom": 3.6}, {"order": "spins opposed in 2/3 of the Mn–Mn pairs at 5.88 Å and half at 8.66 Å", "energy_meV_per_magnetic_atom": 3.8}]}, "ground_state": {"method": "r²SCAN", "program": "dft", "energy_above_hull_meV_per_atom": 98}, "notes_on_the_results": {"notes": ["By their coarse meshes of k-points, the list's energies can be several meV off.", "The magnetic order is undecided, since the lowest states are too close to rank with confidence. One of them has opposed spins and no net moment, and the values are for another.", "This is the lowest state found from five collinear starts. The list's distances and energies, per Mn, are from rougher runs with fewer k-points, on the structure relaxed from parallel spins. With the full k-points, and relaxed only where that promised a gain, the best other state lies 0.8 meV per Mn higher. The gap depends on the order: in r²SCAN and on the same k-points, another state, with opposed spins and no net moment, has a gap that is 0.06 eV wider. In the rougher runs, an opposed order at +3.6 meV per Mn has a gap in r²SCAN that is 0.14 eV wider than parallel spins'. The list leaves out further states, from +3.8 up.", "Without a U, the gap in r²SCAN of a compound with moments on an open d shell can be several times too narrow."]}}